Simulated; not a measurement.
{"formula": "In6Sn", "space_group": "R-3", "property": "plasma frequency and Fermi velocity", "method": {"name": "r²SCAN", "program": "The DFT code and BoltzTraP2 26.3.1", "known_error": "In our tests on 28 metals, its plasma frequencies missed the measured ones by 13% in the median and were mostly too high, most of all in the magnets Fe and FeSn, at 1.7 and 2.6 times the measured."}, "notes": ["BoltzTraP2 interpolated the bands from 4692 irreducible k-points. The sums over the Fermi surface are at 300 K, without spin–orbit coupling. The plasma frequency is Drude's, unscreened. All electrons are taken to have one mean free path λ, which isn't calculated. Correlations that make electrons heavier are left out.", "The remaining notes are on the crystal's structure and ground state.", "r²SCAN puts grey tin, the reference for Sn, about 0.1 eV per atom too far below white tin, the metal (against the real difference in Mehl et al., arXiv:2010.07168). So a metal's formation energy can be about 0.1 eV too high for each Sn atom, as our fit to measured intermetallics also finds, with a wide scatter. That changes its energy above the hull only where elemental Sn is a competing phase."], "caution": "The crystal's structure or ground state is in some doubt; see the notes after the results.", "values": {"plasma_frequency_eV": 8.44, "rms_fermi_velocity_1e5_m_per_s": 13.1, "resistivity_times_mean_free_path_1e-16_ohm_m2": 9.47, "lowest_plasma_frequency_eV": 7.95, "highest_plasma_frequency_eV": 8.67, "resistivity_times_mean_free_path_along_best_axis_1e-16_ohm_m2": 9.3, "resistivity_times_mean_free_path_along_worst_axis_1e-16_ohm_m2": 9.83}, "structure": {"cell": {"a": 14.569, "c": 3.075}, "sites": [["In", "18f", 0.0478, 0.2416, 0.958], ["Sn", "3a", 0, 0, 0]], "relaxed_in": "r²SCAN", "starting_structure": "a calculated one from the Alexandria database"}, "ground_state": {"method": "r²SCAN", "program": "dft", "energy_above_hull_meV_per_atom": 37, "magnetic_order": "none"}, "notes_on_the_results": {"notes": ["The plasma frequency is 8.67 eV in the ab plane and 7.95 along c, with a root mean square of 8.44. On their own k-mesh, these sums have 0.43 states per eV and atom at the Fermi level.", "The resistivity times λ is 9.30 × 10⁻¹⁶ Ω m² in the ab plane and 9.83 along c, with a harmonic mean of 9.47.", "The remaining notes are on the crystal's structure and ground state.", "The crystal's relaxation moved far from the starting structure."]}, "run_times": {"this_property": ["r²SCAN single point with band energies (7 atoms, 270 k-points, bands at 91 k-points): 18 s on 4 vCPUs (AMD EPYC).", "r²SCAN single point with band energies, 9 runs (7 atoms, 270 k-points): from 9 s (bands at 226 k-points) to 45 s (bands at 2,346 k-points) on 16 vCPUs (AMD EPYC), summing to 3.3 min.", "BoltzTraP2, band interpolation and Boltzmann transport, 4 runs (7 atoms): from 14 s (7 bands, 91 irreducible k-points) to 38 s (7 bands, 1,618 irreducible k-points) on 4 vCPUs (AMD EPYC), summing to 82 s.", "BoltzTraP2, band interpolation and Boltzmann transport (7 atoms, 8 bands, 4,692 irreducible k-points): 70 s on 32 vCPUs (AMD EPYC).", "Together these used 97 vCPU-minutes."]}}